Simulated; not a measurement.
{"formula": "Rb2Co3F8", "space_group": "C2/m", "property": "effective masses", "method": {"name": "r²SCAN+U without spin–orbit coupling or phonons, as the bare bands' conductivity masses, averaged over each edge's carriers at 300 K", "program": "The DFT code and BoltzTraP2 26.3.1"}, "notes": ["A carrier's mass is the harmonic mean over directions.", "The distance to the next band is the least at one k-point, among the states within 0.1 eV of the edge.", "A density-of-states mass is that of one band with both spins which would hold as many carriers.", "The moments are held in their order, which a real crystal may have lost at 300 K. Another order, even of nearly the same energy, can halve or double a heavy mass.", "Values are capped at 50 mₑ. A heavier mass is only rough, and the interpolation's noise can make it far too light.", "These masses can depend strongly on the U, and with the same U two codes differed by a quarter in one of our tests. Real carriers in such a crystal may hop as small polarons, which are left out.", "Coordinates of k are in the reciprocal axes of the conventional cell.", "The remaining notes are on the crystal's structure and ground state.", "In our tests on five chlorides and bromides, the gap in r²SCAN with a U was up to 1.5 eV too narrow. We have tested no fluoride, whose gap may be several eV too narrow.", "r²SCAN+U can choose the wrong magnetic order, or give one to a crystal that really has none."], "caution": "Some of these results are doubtful; see the notes after them.", "values": {"electron_mass_mₑ": "over 50", "electron_masses_by_direction_mₑ": {"along b": "over 50", "along c": "over 50", "normal to the bc plane": "over 50"}, "electron_density_of_states_mass_mₑ": 21, "effective_density_of_conduction_states_at_300_K_per_cm3": 2.5e+21, "conduction_bottom_at": "zone-boundary point k = (0.5, 0.5, −0.5)", "distance_to_the_next_conduction_band_of_its_spin_eV": 0.0, "distance_to_the_conduction_bottom_of_the_other_spin_eV": 0.18, "hole_mass_mₑ": 13, "hole_masses_by_direction_mₑ": {"at 3° from c": 8.8, "along b": 11, "at 3° from the normal to the bc plane": 48}, "hole_density_of_states_mass_mₑ": 6.5, "effective_density_of_valence_states_at_300_K_per_cm3": 4.1e+20, "valence_top_at": "zone-boundary point k = (0, 0, 0.5)", "distance_to_the_next_valence_band_of_its_spin_eV": 0.03, "distance_to_the_valence_top_of_the_other_spin_eV": 0.69}, "structure": {"cell": {"a": 12.962, "b": 6.382, "c": 5.445, "beta": 108.35}, "sites": [["Rb", "4i", 0.2752, 0, 0.8253], ["Co", "2a", 0, 0, 0], ["Co", "4h", 0, 0.2551, 0.5], ["F", "4i", 0.0862, 0, 0.4026], ["F", "4i", 0.4024, 0, 0.52], ["F", "8j", 0.0856, 0.2187, 0.8793]], "relaxed_in": "r²SCAN+U (U = 2.3 eV on Co)", "starting_structure": "a calculated one from the Alexandria database"}, "ground_state": {"method": "r²SCAN+U", "program": "dft", "energy_above_hull_meV_per_atom": 59, "magnetic_order": "ferromagnetic", "kind_of_order_is_decided_in_this_method": false}, "notes_on_the_results": {"notes": ["Electrons, whose edge lies at the zone-boundary point k = (0.5, 0.5, −0.5): 77 mₑ along b, 83 along c and 4800 normal to the bc plane, with a harmonic mean of 120. Their density-of-states mass, that of one band with both spins which would hold as many carriers as all their valleys do, is 21.3 mₑ. At the edge's own wavevector, the next band of its spin lies 0.08 eV higher. Among the states within 0.1 eV of the edge, that vertical distance falls to zero. The other spin's edge lies about 0.18 eV higher.", "HSE06 puts the conduction bottom at Γ, so the electrons' masses may differ from these.", "The remaining notes are on the crystal's structure and ground state.", "The magnetic order is undecided, since the lowest states are too close to rank with confidence."], "on_the_method": {"known_error": "We have no test on magnets or on bands as narrow as its electrons' and holes', whose masses depend strongly on the functional and the U, and whose real carriers often hop as small polarons."}}, "run_times": {"this_property": ["r²SCAN+U single point with band energies, 6 runs (13 atoms, 192 k-points, spin-polarised): from 17 s (bands at 1 k-point) to 1.8 min (bands at 320 k-points) on 16 vCPUs (Intel Xeon), summing to 4.7 min.", "BoltzTraP2, band interpolation and Boltzmann transport (13 atoms, 10 bands, 235 irreducible k-points): 10 s on 4 vCPUs (AMD EPYC).", "Together these used 76 vCPU-minutes."]}}